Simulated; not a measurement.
{"formula": "BaAu4Zn2", "space_group": "I4/mmm", "property": "Mössbauer parameters", "of": {"nucleus": "197Au"}, "method": {"name": "r²SCAN", "program": "dft", "known_error": "Those of linear gold(I) were 11 to 38% too small, and those of square-planar gold(III) up to 1.9 mm/s off, most of all where the measured one is near zero."}, "notes": ["Spin–orbit coupling is left out, which can move the gradients at and beside Au. In our tests it moved some heavy elements' by next to nothing, and Bi's in Bi₂Se₃ by over half.", "The line was fitted to shifts from −1.47 to +2.45 mm/s, so one outside that range may be further off."], "values": {"sites": {"Au": {"isomer_shift_mm_per_s": null, "quadrupole_splitting_mm_per_s": 1.71, "Vzz_1e21_V_per_m2": 15.6, "asymmetry": 0.43, "Vzz_axis": "at right angles to c (towards a neighbouring Ba)"}}}, "structure": {"cell": {"a": 7.182, "c": 5.452}, "sites": [["Ba", "2a", 0, 0, 0], ["Au", "8h", 0.3038, 0.3038, 0], ["Zn", "4d", 0, 0.5, 0.25]], "relaxed_in": "r²SCAN", "starting_structure": "a guess, made by putting other elements into a known structure and scaling its cell"}, "ground_state": {"method": "r²SCAN", "program": "dft", "energy_above_hull_meV_per_atom": 106, "magnetic_order": "none"}, "notes_on_the_results": {"notes": ["The parameters are for atoms at rest. Velocities are for the γ ray of 77.3 keV. The splitting has the sign of eQVzz, for the ground level's tabulated quadrupole moment Q of +547 mb (Stone, IAEA, INDC(NDS)-0833, 2021).", "At Au the isomer shift comes out as +3.46 mm/s.", "By Löwdin's projections in the DFT code, Au's d orbitals hold 9.75 electrons, and dxy + dx²−y² − (dxz + dyz)/2 − dz² is +0.01, with z along the axis of Vzz. These counts move charge from anions to cations, so they compare only between sites with like neighbours, and to about 0.03 electron. A positive imbalance makes Vzz more positive, but uneven p orbitals, which aren't counted, often outweigh it.", "The isomer shift is against a source in Pt, from the density at the nucleus by a straight line that is fitted to the measured shifts of 12 sites. It misses those by nearly a fifth of their range, so the shift isn't given as a value."]}, "run_times": {"this_property": ["r²SCAN single point with electric field gradients (7 atoms, 2,916 k-points): 63 s on 4 vCPUs (Intel Xeon).", "r²SCAN single point with electric field gradients on a coarser k-mesh as a check (7 atoms, 1,372 k-points): 24 s on 4 vCPUs (Intel Xeon).", "r²SCAN single point (7 atoms, 9×9×9 k-mesh): 21 s on 4 vCPUs (AMD EPYC).", "Together these used 7.2 vCPU-minutes."]}}